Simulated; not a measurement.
{"formula": "SrRuO3", "space_group": "I4/mcm", "property": "dilute substitutional solute", "of": {"solute": "Y"}, "method": {"name": "r²SCAN supercell, relaxed in a fixed cell and corrected for its strain", "program": "dft", "known_error": "In pure non-magnetic metals, plain r²SCAN missed 22 measured heats of solution by 0.13 eV on average and up to 0.5, 32 changes of volume by 0.6 Å³ and up to 3.8, with transition metals' the worst, and 18 bindings with a vacancy by 0.07 eV and up to 0.2, and all three heats at saturation were 0.3 to 0.7 eV too high; no compound was checked; no magnet was checked in this functional."}, "notes": ["One atom of Y took the place of one of Ru or Sr or O in a ferromagnetic supercell of 60 atoms that repeats every 9.6 Å, and the atoms were relaxed in the fixed cell. Each of four unlike sites was calculated.", "An element's sites are numbered in the order in which the structure lists them.", "The remaining notes are on the crystal's structure and ground state.", "A real form can lie above another if it is made at high pressure or temperature. DFT can also misrank two forms, as r²SCAN puts rutile above anatase, and hcp Co above bcc.", "Without a U, r²SCAN can turn an insulating oxide or halide with moments into a metal.", "r²SCAN can give a metal moments that are too large, or that the real one lacks, and can choose the wrong order."], "caution": "The crystal's structure or ground state is in some doubt; see the notes after the results.", "values": {"replaces": "Ru", "heat_of_solution_from_its_element_eV": -7.41, "chemical_potential_of_the_replaced_atom_for_that_heat_from_its_element_eV": -1.12, "heat_of_solution_at_saturation_eV": 0.58, "change_of_volume_Å3_per_solute_atom": 14.9}, "structure": {"cell": {"a": 5.519, "c": 7.965}, "sites": [["Sr", "4b", 0, 0.5, 0.25], ["Ru", "4c", 0, 0, 0], ["O", "4a", 0, 0, 0.25], ["O", "8h", 0.2059, 0.7059, 0]], "relaxed_in": "r²SCAN", "starting_structure": "a calculated one from the Materials Project"}, "ground_state": {"method": "r²SCAN", "program": "dft", "energy_above_hull_meV_per_atom": 6, "magnetic_order": "ferromagnetic"}, "notes_on_the_results": {"notes": ["Its heat of solution on Ru is −7.41 eV, counted from hcp Y (space group P6_3/mmc, ferromagnetic in r²SCAN, unlike the real metal; the moments lower that metal by about 40 meV per Y atom), so dissolving it gives off heat. That is for the growth of the host that favours the solute most, with a chemical potential, counted from the element at 0 K, of −1.12 eV for Ru, in equilibrium with solid Sr₅Ru₄O₁₅ (structure by analogy). The heat would be −6.87 eV on Sr, 3.07 eV on O1 and 3.10 eV on O2, in the growth that favours each. So those differences needn't be site preferences. The Y prefers the site of Ru to that of Sr by 0.54 eV where the host is grown poorest in Ru or Sr, and the site of Ru to that of Sr by 0.39 eV where it is poorest in O. At saturation the heat on Ru is 0.58 eV, with chemical potentials, counted from the elements at 0 K, of −6.87 eV for Y and 0.00 eV for Ru, in equilibrium with solid Sr₂YRuO₆ from the Materials Project. The higher the heat at saturation, the less dissolves.", "With the Y on Ru, relaxing moves the nearest atoms: 6 O by 0.15 Å outwards. The Y stays on the site, and as nearest neighbours has 6 O at 2.13 Å. By the cell's stress and the host's bulk modulus, each atom of Y would swell the crystal by 14.9 Å³, or 122% of a mean atom's volume. For the fixed cell's strain, 0.12 eV has been taken off its energy there. For a large misfit, larger cells changed the heats by up to 0.2 eV in our three tests, and may change them by more. The solute is set against the supercell relaxed without it, which lies 0.09 eV under the undistorted crystal. The Y has next to no moment. It changes the crystal's net moment by −1.10 μB.", "On Sr the Y would change the volume by −2.3 Å³, and has 12 O at 2.31 to 3.07 Å. On O2 it would change the volume by +21.0 Å³, ends 0.92 Å off the site, and has 6 O at 2.11 to 2.53 Å and 1 Ru at 2.52 Å.", "With the Y on O1, a check fails. Of the 16 atoms over 5.1 Å away, it moves 4 by more than the 0.5 Å that is allowed. The largest such move is O's 0.57 Å, so the supercell may be too small for it, or the crystal unstable. That bears only on a much dearer site's figure.", "No site between the atoms was calculated. Each cell was relaxed again after the Y had been pushed 0.3 Å off its place, so that no symmetry could hold it. That gained no more than 0.02 eV. A lower form may still have been missed. Zero-point motion and the entropy of vibrations are left out.", "The remaining notes are on the crystal's structure and ground state.", "The crystal lies 6 meV per atom above another structure of this formula, one from the Materials Project in space group Pnma.", "The Ru ions lie on a symmetry axis and, by a rough count from the net moment, may have their d level partly filled, and no run started from a Jahn–Teller distortion that alternates from ion to ion. So r²SCAN could have missed a gap that needs such a distortion, or an order of the orbitals or charges.", "The ground state leaves out spin–orbit coupling, which is strong on Ru, and can change or remove the moments, and with them the order and any gap."]}, "run_times": {"this_property": ["Choice of a supercell: 2 s on 16 vCPUs (AMD EPYC).", "r²SCAN single point, 8 runs (spin-polarised): from 26 s (10 atoms, 1,296 k-points) to 11 min (60 atoms, 216 k-points) on 16 vCPUs (AMD EPYC), summing to 46 min.", "r²SCAN single point, 3 runs (60 atoms, 216 k-points, spin-polarised): 6.9 to 7.8 min each on 32 vCPUs (AMD EPYC), summing to 22 min.", "r²SCAN relaxation in a fixed cell, 12 runs (60 atoms, 3×3×3 k-mesh, spin-polarised): from 90 s (5 steps) to 10 min (21 steps) on 16 vCPUs (AMD EPYC), summing to 46 min.", "Together these used 36 vCPU-hours.", "Its runs, timed or not, include those on the perfect crystal, but not any shared ones behind its elements' energies and its competing phases."]}}